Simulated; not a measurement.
{"series": "recombinative desorption, as the reaction changes (crystal: Si₀.₅Ge₀.₅; face: (001)-2×1; cover of the other sites: H; site: the two atoms of one dimer)", "what_changes": "the reaction", "about": "These values are gathered from the members' own records, and the series may have further members that aren't given here. A pair of members is compared in the methods that have both. The methods disagree on it if two put it in opposite orders, each by more than any stated margin, and it's otherwise too close to tell if one is within that margin. Signs are counted likewise. A percentage is null where the mean size is within the margin. Agreement between methods doesn't show that they're right.", "quantities": [{"quantity": "the largest rise on the whole way from the reactants to the products, any desorption included, in eV", "methods_and_checks": [{"for": ["Cl* + H* → HCl(g), at the two atoms of one dimer (Si–Cl and Si–H)"], "about": "Plane-wave PAW DFT on slabs in the DFT code, with no zero-point terms. A learned potential proposed the structures, r²SCAN+rVV10 converged them, and any other method is a single point on those. This sort of step missed our check against measurements. Against 6 measured barriers to the desorption of H₂ from Si, Ge and diamond, and of HCl and HBr from Ge, with zero-point terms added and the lowest of our mechanisms for each, r²SCAN+rVV10 was off by 0.33 eV on average (15% of their mean size), and too high in 4. On the same structures the error was 0.34 eV (15%) in HSE06-D3(BJ), 0.43 eV (19%) in rev-vdW-DF2, 0.49 eV (21%) in RPBE. Of 8 differences over 0.3 eV between those cases, r²SCAN+rVV10 had the right sign in 8, and was off by 0.63 eV (39%) on average. Most of the references rest on desorption peaks with an assumed prefactor, and are uncertain by about 15%. The largest misses, on diamond, are each for one mechanism. RPBE has no dispersion term, so can put a state that dispersion binds, as it does a large adsorbed molecule, far too high. The methods' agreement is therefore also counted without it."}, {"for": ["H* + H* → H₂(g), at the two atoms of one dimer (Si–H and Si–H)"], "about": "Plane-wave PAW DFT on slabs in the DFT code, with no zero-point terms. A learned potential proposed the structures, r²SCAN+rVV10 converged them, and any other method is a single point on those. This sort of step missed our check against measurements. Against 6 measured barriers to the desorption of H₂ from Si, Ge and diamond, and of HCl and HBr from Ge, with zero-point terms added and the lowest of our mechanisms for each, r²SCAN+rVV10 was off by 0.33 eV on average (15% of their mean size), and too high in 4. On the same structures the error was 0.34 eV (15%) in HSE06-D3(BJ), 0.43 eV (19%) in rev-vdW-DF2, 0.49 eV (21%) in RPBE. Of 8 differences over 0.3 eV between those cases, r²SCAN+rVV10 had the right sign in 8, and was off by 0.63 eV (39%) on average. Most of the references rest on desorption peaks with an assumed prefactor, and are uncertain by about 15%. The largest misses, on diamond, are each for one mechanism. RPBE has no dispersion term, so can put a state that dispersion binds, as it does a large adsorbed molecule, far too high. The methods' agreement is therefore also counted without it. A value “on a cluster” is a hybrid's on the slab, corrected to the named method on a cluster that is cut from it, and so isn't independent of that hybrid's."}], "members": [{"member": "Cl* + H* → HCl(g), at the two atoms of one dimer (Si–Cl and Si–H)", "note": "No saddle was found.", "r²SCAN+rVV10": 3.02, "HSE06-D3(BJ)": 2.96, "rev-vdW-DF2": 2.72, "RPBE": 2.42, "ωB97M-V": 3.15}, {"member": "H* + H* → H₂(g), at the two atoms of one dimer (Si–H and Si–H)", "r²SCAN+rVV10": 2.66, "CCSD(T) on a cluster": 2.91, "HSE06-D3(BJ)": 2.62, "rev-vdW-DF2": 2.47, "RPBE": 2.49, "ωB97M-V": 2.91}], "agreement": {"margin": 0.03, "all methods but RPBE and CCSD(T) on a cluster": {"on_each_member's_sign": {"agree": 2, "disagree": 0}, "on_each_pair's_order": {"agree": 1, "disagree": 0}}, "all methods": {"on_each_member's_sign": {"agree": 2, "disagree": 0}, "on_each_pair's_order": {"agree": 0, "disagree": 1}}, "HSE06-D3(BJ) against r²SCAN+rVV10": {"on_each_member's_sign": {"agree": 2, "disagree": 0}, "on_each_pair's_order": {"agree": 1, "disagree": 0}, "mean_difference": -0.05, "mean_absolute_difference_as_percent_of_the_mean_size": 1.8, "mean_absolute_difference_in_changes_between_members_as_percent_of_their_mean_size": 5.6}, "rev-vdW-DF2 against r²SCAN+rVV10": {"on_each_member's_sign": {"agree": 2, "disagree": 0}, "on_each_pair's_order": {"agree": 1, "disagree": 0}, "mean_difference": -0.245, "mean_absolute_difference_as_percent_of_the_mean_size": 8.6, "mean_absolute_difference_in_changes_between_members_as_percent_of_their_mean_size": 30.6}, "ωB97M-V against r²SCAN+rVV10": {"on_each_member's_sign": {"agree": 2, "disagree": 0}, "on_each_pair's_order": {"agree": 1, "disagree": 0}, "mean_difference": 0.19, "mean_absolute_difference_as_percent_of_the_mean_size": 6.7, "mean_absolute_difference_in_changes_between_members_as_percent_of_their_mean_size": 33.3}, "RPBE against r²SCAN+rVV10": {"on_each_member's_sign": {"agree": 2, "disagree": 0}, "on_each_pair's_order": {"agree": 0, "disagree": 1}, "mean_difference": -0.385, "mean_absolute_difference_as_percent_of_the_mean_size": 13.6, "mean_absolute_difference_in_changes_between_members_as_percent_of_their_mean_size": 119.4}}}, {"quantity": "the reaction energy, in eV", "methods_and_checks": [{"for": ["Cl* + H* → HCl(g), at the two atoms of one dimer (Si–Cl and Si–H)"], "about": "Plane-wave PAW DFT on slabs in the DFT code, with no zero-point terms. A learned potential proposed the structures, r²SCAN+rVV10 converged them, and any other method is a single point on those. This sort of step missed our check against measurements. Against 6 measured barriers to the desorption of H₂ from Si, Ge and diamond, and of HCl and HBr from Ge, with zero-point terms added and the lowest of our mechanisms for each, r²SCAN+rVV10 was off by 0.33 eV on average (15% of their mean size), and too high in 4. On the same structures the error was 0.34 eV (15%) in HSE06-D3(BJ), 0.43 eV (19%) in rev-vdW-DF2, 0.49 eV (21%) in RPBE. Of 8 differences over 0.3 eV between those cases, r²SCAN+rVV10 had the right sign in 8, and was off by 0.63 eV (39%) on average. Most of the references rest on desorption peaks with an assumed prefactor, and are uncertain by about 15%. The largest misses, on diamond, are each for one mechanism. RPBE has no dispersion term, so can put a state that dispersion binds, as it does a large adsorbed molecule, far too high. The methods' agreement is therefore also counted without it."}, {"for": ["H* + H* → H₂(g), at the two atoms of one dimer (Si–H and Si–H)"], "about": "Plane-wave PAW DFT on slabs in the DFT code, with no zero-point terms. A learned potential proposed the structures, r²SCAN+rVV10 converged them, and any other method is a single point on those. This sort of step missed our check against measurements. Against 6 measured barriers to the desorption of H₂ from Si, Ge and diamond, and of HCl and HBr from Ge, with zero-point terms added and the lowest of our mechanisms for each, r²SCAN+rVV10 was off by 0.33 eV on average (15% of their mean size), and too high in 4. On the same structures the error was 0.34 eV (15%) in HSE06-D3(BJ), 0.43 eV (19%) in rev-vdW-DF2, 0.49 eV (21%) in RPBE. Of 8 differences over 0.3 eV between those cases, r²SCAN+rVV10 had the right sign in 8, and was off by 0.63 eV (39%) on average. Most of the references rest on desorption peaks with an assumed prefactor, and are uncertain by about 15%. The largest misses, on diamond, are each for one mechanism. RPBE has no dispersion term, so can put a state that dispersion binds, as it does a large adsorbed molecule, far too high. The methods' agreement is therefore also counted without it. A value “on a cluster” is a hybrid's on the slab, corrected to the named method on a cluster that is cut from it, and so isn't independent of that hybrid's."}], "members": [{"member": "Cl* + H* → HCl(g), at the two atoms of one dimer (Si–Cl and Si–H)", "r²SCAN+rVV10": 3.02, "HSE06-D3(BJ)": 2.96, "rev-vdW-DF2": 2.72, "RPBE": 2.42, "ωB97M-V": 3.15}, {"member": "H* + H* → H₂(g), at the two atoms of one dimer (Si–H and Si–H)", "r²SCAN+rVV10": 2.16, "CCSD(T) on a cluster": 2.22, "HSE06-D3(BJ)": 2.13, "rev-vdW-DF2": 1.86, "RPBE": 1.75, "ωB97M-V": 2.35}], "agreement": {"margin": 0.03, "all methods but RPBE and CCSD(T) on a cluster": {"on_each_member's_sign": {"agree": 2, "disagree": 0}, "on_each_pair's_order": {"agree": 1, "disagree": 0}}, "all methods": {"on_each_member's_sign": {"agree": 2, "disagree": 0}, "on_each_pair's_order": {"agree": 1, "disagree": 0}}, "HSE06-D3(BJ) against r²SCAN+rVV10": {"on_each_member's_sign": {"agree": 2, "disagree": 0}, "on_each_pair's_order": {"agree": 1, "disagree": 0}, "mean_difference": -0.045, "mean_absolute_difference_as_percent_of_the_mean_size": 1.7, "mean_absolute_difference_in_changes_between_members_as_percent_of_their_mean_size": 3.5}, "rev-vdW-DF2 against r²SCAN+rVV10": {"on_each_member's_sign": {"agree": 2, "disagree": 0}, "on_each_pair's_order": {"agree": 1, "disagree": 0}, "mean_difference": -0.3, "mean_absolute_difference_as_percent_of_the_mean_size": 11.6, "mean_absolute_difference_in_changes_between_members_as_percent_of_their_mean_size": 0.0}, "ωB97M-V against r²SCAN+rVV10": {"on_each_member's_sign": {"agree": 2, "disagree": 0}, "on_each_pair's_order": {"agree": 1, "disagree": 0}, "mean_difference": 0.16, "mean_absolute_difference_as_percent_of_the_mean_size": 6.2, "mean_absolute_difference_in_changes_between_members_as_percent_of_their_mean_size": 7.0}, "RPBE against r²SCAN+rVV10": {"on_each_member's_sign": {"agree": 2, "disagree": 0}, "on_each_pair's_order": {"agree": 1, "disagree": 0}, "mean_difference": -0.505, "mean_absolute_difference_as_percent_of_the_mean_size": 19.5, "mean_absolute_difference_in_changes_between_members_as_percent_of_their_mean_size": 22.1}}}]}